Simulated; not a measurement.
{"material": "amorphous Ag₅Se₉₅", "family": "infrared chalcogenide glasses", "design": {"base": "Se", "second": "Ag", "second_percent": 5, "third": null, "third_percent": 0, "fourth": null, "fourth_percent": 0}, "nominal_atomic_percent": {"Ag": 5.0, "Se": 95.0}, "method": "One cell of this glass, which learned potentials quenched from the melt and DFT then relaxed. One cell's values scatter about the glass's. The melts were cooled under a load, which was chosen to bring six trial glasses near their measured densities. So fast a quench leaves more disorder than a real glass has, and the composition may really crystallise or unmix. VASP then calculated the cells in r²SCAN+rVV10 at one k-point, without spin. A cell counts as relaxed if no force is over 0.15 eV/Å. A learned potential proposes how the ions follow a strain or a field, and directions in which it slides are pinned. That can leave one cell's modulus a fifth too high. The moduli are Voigt's averages, an upper bound. Neighbours are counted within 0.4 Å of the sum of their covalent radii but not across four-membered rings, and their means are over the atoms. The mean bond length averages each kind of bond's median. The formation energy is from the elements' crystals and molecules, whose runs had their own cutoff and k-meshes, with no correction. The electrons' responses are plain r²SCAN's. The spectrum is of independent electrons on a finer mesh, with the empty bands raised by HSE06's shift. Tauc's line is fitted where α is 100,000 to 400,000 per cm. The index is at 1550 nm, from that spectrum alone. The index leaves out the defects' absorption, below the Tauc gap or under 0.25 eV in r²SCAN. A nearly gapless cell's index can be a fifth from the others'.", "check_against_measurements": {"summary": "Against measurements on chalcogenide films and glasses, this method's mean error, and its root-mean-square error in a change, were: density 3% low and 4% (32 cases, and 1 with no value); Young's modulus 14% low and 20% (32 cases); index 7% high and 11% (18 cases); dielectric constant κ 4% high and 24% (8 cases, and 2 with no value); Tauc gap 22% low and 29% (27 cases). Over amorphous materials of all sorts, they were 1% high and 2% for 50 bond lengths, and 1% high and 13% for 53 coordination numbers. Between like materials the Tauc gap did no better than predicting no change. There were too few cases to judge dielectric constant κ. No formation energy or thermal conductivity was compared.", "properties": {"density": {"bar": "met", "least_change_taken_as_resolved": "10%"}, "Young's modulus": {"bar": "missed, with an error in a change of 20%, against a bar of 13% and 44% for predicting no change", "least_change_taken_as_resolved": "22%"}, "refractive index": {"bar": "missed, with an error in a change of 11%, against a bar of 3.5% and 22% for predicting no change", "least_change_taken_as_resolved": "13%"}, "mean bond length": {"bar": "missed, with an error in a change of 2.7% among films, against a bar of 2% and 22% for predicting no change", "least_change_taken_as_resolved": "4%"}, "mean coordination number": {"bar": "missed, with an error in a change of 13% (15% among films), against a bar of 10% and 69% for predicting no change", "least_change_taken_as_resolved": "17%"}}, "failed": {"Tauc gap, between like materials": "an error in a change of 29%, against a bar of 9% and 24% for predicting no change"}}, "atoms_in_the_cell": {"Ag": 6, "Se": 95}, "density_g_per_cm3": 4.625, "youngs_modulus_gpa": 17.359, "mean_coordination": 2.277, "mean_bond_length_angstrom": 2.419, "formation_energy_ev_per_atom": 0.09, "refractive_index": 3.061, "tauc_gap_ev": 1.078, "bulk_modulus_gpa": 13.25, "shear_modulus_gpa": 6.772, "hse06_gap_between_levels_at_gamma_ev": 0.336, "failures": ["It gave no response to a field. Its gap in r²SCAN is under 0.25 eV, which is too narrow for a finite field."], "structure_from_the_learned_potential": {"cubic_cell_side_angstrom": 14.107, "positions_angstrom": {"Ag": [[10.184, 0.628, 11.739], [6.385, 12.212, 11.765], [14.103, 0.593, 4.77], [11.922, 8.23, 7.85], [0.311, 3.114, 6.208], [10.429, 7.016, 2.348]], "Se": [[10.413, 7.123, 10.931], [13.928, 5.899, 9.661], [3.732, 7.551, 1.427], [13.904, 13.316, 10.641], [3.127, 13.581, 9.771], [9.578, 4.53, 13.624], [3.466, 6.201, 4.407], [9.81, 2.059, 1.444], [1.706, 1.564, 1.542], [3.357, 9.801, 11.256], [9.003, 9.903, 0.364], [4.081, 12.158, 12.824], [3.03, 4.587, 13.563], [5.725, 2.974, 0.52], [5.398, 9.078, 6.007], [3.556, 1.128, 11.34], [13.303, 5.179, 4.823], [6.693, 3.369, 4.415], [5.187, 12.511, 9.25], [2.601, 12.905, 6.736], [12.114, 8.116, 12.121], [4.649, 10.898, 0.618], [0.685, 10.607, 8.7], [0.845, 5.41, 13.478], [1.864, 8.646, 8.171], [0.187, 0.33, 12.664], [2.435, 1.868, 5.047], [8.771, 8.992, 2.513], [10.511, 3.494, 11.72], [12.712, 0.918, 9.55], [8.825, 4.213, 10.04], [12.594, 3.78, 1.522], [2.608, 7.736, 10.205], [11.672, 5.989, 9.07], [10.938, 6.18, 4.808], [7.203, 1.507, 9.495], [1.691, 7.797, 4.298], [11.235, 8.376, 5.433], [7.317, 2.464, 12.978], [8.867, 12.303, 11.506], [4.558, 0.942, 0.363], [13.071, 10.401, 3.977], [10.391, 0.368, 3.045], [5.899, 12.618, 5.217], [0.275, 8.723, 0.95], [6.319, 9.067, 12.3], [6.111, 8.042, 2.034], [0.273, 3.868, 10.713], [0.315, 12.221, 3.188], [6.958, 5.893, 1.495], [7.962, 10.655, 8.043], [2.497, 4.623, 7.674], [3.913, 6.241, 6.683], [8.375, 8.115, 13.076], [8.503, 0.698, 14.036], [5.774, 10.481, 4.174], [4.605, 2.885, 10.045], [12.129, 0.404, 13.528], [9.504, 0.793, 9.187], [2.507, 11.355, 3.432], [12.043, 1.773, 6.055], [10.613, 2.686, 4.513], [7.04, 5.285, 11.807], [6.377, 12.205, 1.493], [11.398, 5.78, 0.315], [8.082, 6.838, 7.438], [1.113, 10.38, 11.839], [0.244, 5.318, 1.665], [2.761, 3.044, 3.07], [0.462, 2.249, 8.95], [0.315, 6.852, 5.933], [12.109, 10.379, 11.483], [10.382, 2.873, 8.483], [4.178, 6.643, 13.42], [12.092, 12.293, 0.41], [10.083, 12.511, 1.544], [5.105, 13.983, 2.383], [13.649, 1.511, 2.405], [5.481, 6.178, 10.338], [0.411, 13.601, 7.044], [7.03, 4.741, 7.828], [9.234, 10.51, 10.007], [1.155, 10.72, 0.044], [6.184, 0.101, 7.938], [7.867, 13.554, 4.27], [8.18, 3.316, 6.216], [12.368, 9.442, 1.913], [12.45, 10.433, 9.085], [2.426, 10.803, 5.706], [9.558, 11.031, 6.335], [6.447, 8.332, 10.098], [3.82, 2.671, 7.832], [9.522, 13.311, 5.959], [7.192, 7.567, 5.441], [8.085, 4.999, 3.267]]}}, "structure_relaxed_by_dft": {"cubic_cell_side_angstrom": 14.302, "positions_angstrom": {"Ag": [[10.279, 0.608, 11.863], [6.451, 12.491, 12.009], [0.238, 0.354, 4.56], [12.137, 8.323, 7.979], [14.299, 2.637, 6.182], [10.703, 7.096, 2.294]], "Se": [[10.575, 7.187, 11.017], [14.069, 5.873, 9.845], [3.961, 7.495, 1.564], [14.126, 13.48, 10.814], [3.237, 13.838, 9.946], [9.684, 4.636, 13.88], [3.551, 6.208, 4.661], [9.946, 2.096, 1.56], [1.732, 1.701, 1.599], [3.39, 10.0, 11.469], [9.396, 9.956, 0.239], [4.104, 12.348, 12.944], [3.03, 4.683, 13.8], [5.825, 2.981, 0.506], [5.63, 9.12, 5.964], [3.636, 1.201, 11.52], [13.373, 5.12, 5.098], [6.755, 3.525, 4.316], [5.299, 12.789, 9.367], [2.601, 13.015, 6.854], [12.289, 8.229, 12.175], [4.572, 11.146, 0.637], [0.68, 10.754, 8.835], [0.829, 5.53, 13.769], [1.794, 8.759, 8.367], [0.154, 0.372, 12.815], [2.351, 2.013, 5.175], [9.121, 9.129, 2.425], [10.451, 3.586, 11.905], [12.868, 0.798, 9.637], [8.86, 4.451, 10.233], [12.764, 3.823, 1.557], [2.608, 7.892, 10.405], [11.832, 6.042, 9.159], [11.161, 6.459, 4.796], [7.322, 1.53, 9.548], [1.725, 7.716, 4.44], [11.556, 8.604, 5.52], [7.458, 2.387, 13.217], [8.949, 12.509, 11.723], [4.579, 1.005, 0.484], [13.403, 10.609, 4.049], [10.642, 0.368, 3.095], [6.1, 12.693, 5.303], [0.158, 8.777, 0.979], [6.417, 9.18, 12.521], [6.255, 8.059, 2.011], [0.143, 3.796, 10.841], [0.442, 12.412, 3.09], [7.227, 5.952, 1.46], [7.883, 10.889, 8.25], [2.522, 4.83, 7.916], [3.939, 6.44, 6.954], [8.532, 8.239, 13.22], [8.719, 0.695, 14.286], [5.948, 10.588, 4.163], [4.698, 2.976, 10.256], [12.274, 0.506, 13.617], [9.602, 0.776, 9.306], [2.658, 11.591, 3.536], [11.748, 1.892, 6.227], [11.017, 3.109, 4.421], [7.096, 5.266, 11.778], [6.389, 12.367, 1.462], [11.57, 5.854, 0.245], [8.269, 6.902, 7.509], [1.117, 10.514, 12.034], [0.195, 5.416, 1.739], [2.632, 3.237, 3.228], [0.385, 2.21, 9.066], [0.296, 6.817, 6.079], [12.238, 10.512, 11.586], [10.67, 2.681, 8.336], [4.175, 6.722, 13.626], [12.267, 12.638, 0.435], [10.289, 12.78, 1.668], [5.256, 14.188, 2.444], [13.84, 1.568, 2.378], [5.515, 6.332, 10.444], [0.418, 13.79, 6.98], [7.058, 4.878, 7.812], [9.186, 10.709, 10.206], [1.163, 10.723, 0.048], [6.234, 0.171, 8.001], [8.014, 13.723, 4.411], [7.986, 3.327, 6.275], [12.585, 9.721, 2.021], [12.617, 10.565, 9.228], [2.44, 10.927, 5.774], [9.462, 10.994, 6.486], [6.519, 8.522, 10.302], [3.796, 2.854, 8.09], [9.797, 13.216, 5.972], [7.479, 7.678, 5.464], [8.323, 4.997, 3.23]]}}, "run_times": ["melt and quench on the learned potential PET-MAD-S 1.6, 6 runs (97 to 101 atoms): 6,574 to 6,935 s each on 4 vCPUs (AMD EPYC).", "r²SCAN+rVV10 relaxation in VASP, 6 runs (97 to 101 atoms): 639 to 2,932 s each on 16 vCPUs (AMD EPYC, Intel Xeon).", "a step, with no result, 4 runs: 59 to 132 s each on 16 vCPUs (Intel Xeon).", "r²SCAN+rVV10 elastic constants in VASP, 6 runs (97 to 101 atoms): 693 to 1,993 s each on 16 vCPUs (AMD EPYC, Intel Xeon).", "HSE06 levels in VASP, 4 runs (97 to 101 atoms): 177 to 238 s each on 16 vCPUs (Intel Xeon).", "r²SCAN optical spectrum in VASP, 4 runs (97 to 101 atoms): 424 to 930 s each on 16 vCPUs (AMD EPYC, Intel Xeon)."]}